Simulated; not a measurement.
{"formula": "Zn3SeS2", "space_group": "Cc", "property": "Pockels effect", "method": {"name": "r²SCAN perturbation theory for χ⁽²⁾, the Raman tensors, the Born charges and the vibrations at Γ, in a clamped cell at 0 K and at low optical frequency", "program": "The DFT code, with our own scripts for combining those by Veithen, Gonze and Ghosez's formula", "known_error": "In our tests on ten bulk crystals with gaps over 1.5 eV in r²SCAN, a main entry was typically 16% from the measured one and 0.6 to 1.3 times it, but three or four times off against films of AlN and GaN, and other entries were rougher."}, "notes": ["r is in Voigt's notation, with x along a, y along b and z normal to both. Symmetry gives the entries that aren't listed, and all change sign in the inverted crystal.", "Each largest value is over all polarisations of the light and directions of the field. The field's sense, which isn't given, is the one that makes r positive, and its parts' signs follow that.", "A field E changes the refractive index n by −n³rE/2.", "The electrons' and the ions' parts are given for the six largest entries only.", "The remaining notes are on the crystal's structure and ground state.", "The gap in r²SCAN is typically 20 to 30% too narrow, by our tests."], "structure": {"cell": {"a": 6.712, "b": 11.63, "c": 6.71, "beta": 109.46}, "sites": [["Zn", "4a", 0, 0.0828, 0], ["Zn", "4a", 0.0152, 0.2437, 0.5009], ["Zn", "4a", 0.0183, 0.4102, 0.0132], ["Se", "4a", 0.386, 0.0848, 0.1288], ["S", "4a", 0.3857, 0.2524, 0.6301], ["S", "4a", 0.3865, 0.417, 0.1297]], "relaxed_in": "r²SCAN", "starting_structure": "a calculated one from the Alexandria database"}, "values": {"largest_r_pm_per_V": 2.31, "largest_n3r_pm_per_V": 31.9, "largest_n3r_over_the_permittivity_along_the_field_pm_per_V": 3.59, "of_the_largest_r": {"light_polarised": "along z", "field": "at θ = 1° from z and φ = 0° from x", "electrons_part_pm_per_V": 1.85, "ions_part_pm_per_V": 0.46, "clamped_permittivity_along_the_field": 8.89, "vibrations_that_give_most": [{"frequency_cm-1": 277, "part_pm_per_V": 0.32, "kinetic_energy": "75% on S and 24% on Zn"}, {"frequency_cm-1": 210, "part_pm_per_V": 0.12, "kinetic_energy": "59% on Se and 40% on Zn"}]}, "r_pm_per_V": {"r33": 2.31, "r11": -1.62, "r62": 1.61, "r21": 1.61, "r42": -1.16, "r51": -1.15, "r23": -1.14, "r13": -1.14, "r31": 0.01, "r53": 0.0}, "electrons_parts_pm_per_V": {"r33": 1.85, "r11": -1.3, "r62": 1.3, "r21": 1.3, "r42": -0.93, "r51": -0.92}, "ions_parts_pm_per_V": {"r33": 0.46, "r11": -0.32, "r62": 0.31, "r21": 0.31, "r42": -0.23, "r51": -0.23}, "refractive_indices_for_light_polarised": {"at θ = 85° from z and φ = 0° from x": 2.397, "along b": 2.398, "at θ = 5° from z and φ = 180° from x": 2.399}}, "ground_state": {"method": "r²SCAN", "program": "dft", "energy_above_hull_meV_per_atom": 6, "magnetic_order": "none"}, "notes_on_the_results": {"notes": ["The electrons' response keeps r²SCAN's own gap, which is about 2.4 eV on its k-mesh, though a mesh can miss the band edges. The cell is clamped, as above its acoustic resonances, so the part that a piezoelectric strain adds is left out.", "The product n³r is largest for about the same light and field as r.", "The ratio of n³r to the clamped permittivity along the field is largest for about the same light and field as r."]}, "run_times": {"this_property": ["r²SCAN DFPT Raman tensors and χ⁽²⁾ with their ground state (12 atoms, 4×4×4 k-mesh, 6×6×6 k-mesh for the density and further k-points of its own for the field's response): 8.2 min on 16 vCPUs (AMD EPYC).", "r²SCAN DFPT Γ-point phonons, permittivity and Born charges with their ground state (12 atoms, 4×4×4 k-mesh, further k-points of its own for the field's response): 79 s on 16 vCPUs (AMD EPYC).", "Together these used 2.5 vCPU-hours."]}}